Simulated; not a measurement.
{"molecule": "HfEtCl", "what": "How chloro(ethyl)hafnium ionises, takes up an electron and breaks into ions, in the gas", "formula": "C2H5ClHf", "ligands": {"Et": "ethyl"}, "about": "Each species is calculated as one molecule in vacuum, in its lowest form found. Molecules are chosen to fill series, and some have never been made.", "series": ["The ions of MEtCl, in the gas", "The ions of HfClX, in the gas", "The ions of HfEtClₙ, in the gas", "Ions by the loss of Et from MEtCl, in the gas", "Ions by the loss of X from HfClX, in the gas", "Ions by the loss of Et from HfEtClₙ, in the gas", "Ions by the loss of Cl from MEtCl, in the gas", "Ions by the loss of Cl from HfClX, in the gas", "Ions by the loss of Cl from HfEtClₙ, in the gas"], "method": {"program": "PySCF 2.15.1, with density fitting. Our own code converges most of its orbitals, by direct minimisation, moves the atoms, and does some of its sums in a faster order.", "structures": "Relaxed in ωB97X-D3(BJ) and def2-TZVP (def2-SVP on C and H past 12 atoms), with core potentials beyond Kr, and with diffuse s and p functions for an anion. Differences of its forces gave the harmonic vibrations. Hirshfeld's charges and spins rest on spherical, spin-restricted Hartree–Fock atoms in their ground configurations, with fractional fillings.", "search": "A neutral's shapes, conformers and spins were searched with the learned potential OrbMol-v2, and then with DFT. Each ion was relaxed in its likely spins, first in def2-SVP, from the neutral's structure, from forms that the potential proposed and, with up to 8 atoms, from stretched and bent ones. It's the lowest form that any start reached, even if its bonds changed. Other isomers weren't searched for, and may lie lower. For HfEtCl, a low form with other bonds that the search had passed over was then tried in ωB97M-V. Whatever its spin, such a further form is given only if, with the shared terms, it's over 0.05 eV below the first in ωB97M-V, and below it in another functional too.", "energies": "Differences of single points on those structures, with all electrons and scalar relativity (X2C), in x2c-TZVPPall with diffuse s, p and d functions (on H, x2c-TZVPall with a diffuse s). Each electronic state is the lowest found in ωB97X-D3(BJ), and the other methods start from it. Open shells are unrestricted, and so is a singlet where that was found to lower it. The main method is ωB97M-V, whose VV10 term is added after convergence, and B2GP-PLYP is a double hybrid. Each species has the spin that is lowest in ωB97M-V, unless all three other functionals put another lower. PBE0, and r²SCAN more so, tend to spread a hole or an extra electron too widely, which makes such ions too stable. An anion counts only if it holds its electron, in ωB97M-V and at its own structure, since the energy of one that doesn't depends on the basis.", "CCSD(T)": "On BHandHLYP's determinant of the same state, in x2c-QZVPPall with diffuse s to f functions (on H, x2c-TZVPPall with diffuse s and p). The empty orbitals are cut to the natural ones with fillings over about 10⁻⁴, and MP2 adds the rest. The valence is correlated, with the outer core of groups 1 to 12 and the filled d shell of groups 13 and 14. It isn't extrapolated to a complete basis.", "shared_terms": "Every method's value includes the same spin–orbit shift, from two-component X2C with Boettger's screening, in a split-valence basis, with 30% exact and 70% non-collinear Slater exchange, whose spin part is scaled where a transition metal's spin would otherwise change. In tests that scaling itself lowered a state by up to 0.14 eV (2% of an ionisation energy), and which states had it isn't recorded. The shift can also miss much of a degenerate level's lowering, which matters most in small radicals of heavy metals. Adiabatic values and thresholds are for 0 K, with the same unscaled zero-point energies. Vertical ones have none. An affinity is positive where the anion lies below the neutral.", "neutrals_whose_search_was_refined_in_PBE0-D3(BJ)_in_dft": ["HfCl", "C2H5", "HfEt"]}, "checks_against_measurements": ["On 24 measured vertical ionisation energies of transition metals' compounds (d⁰ and d¹⁰ halides and oxides, metallocenes and two carbonyls), ωB97M-V is off by a mean of 0.22 eV (2.3%), which passes the limit of 5% that was set beforehand, as do its trends. It had no case like this one, so this counts as unchecked.", "On 23 measured adiabatic ionisation energies of transition metals' compounds (small oxides, carbonyls, Cp compounds and three monofluorides), ωB97M-V is off by a mean of 0.22 eV (2.9%), which passes the limit of 5% that was set beforehand, as do its trends. It had no case like this one, so this counts as unchecked.", "On 36 measured adiabatic electron affinities of transition metals' compounds (mostly oxides and carbonyls, with only two halides), ωB97M-V is off by a mean of 0.20 eV (9.8%), which passes the limit of 12% that was set beforehand, as do its trends. It had no case like this one, so this counts as unchecked.", "On 14 measured vertical detachment energies (two thirds of them of metal halides' closed-shell anions), ωB97M-V is off by a mean of 0.13 eV (2.7%), but that is too few to judge. It gave no value for 1 more. Its mean signed error is -2.0%, and its largest is 0.22 eV. Its differences between related molecules are 17% off, and 5 of the 5 that are clearly not zero have the right sign. The other methods' mean errors are PBE0-D3(BJ) 11.1% on 14, r²SCAN-D4 15.0% on 14, B2GP-PLYP-D3(BJ) 5.4% on 14, CCSD(T) 1.2% on 14.", "On 16 measured thresholds of dissociative ionisation (of halomethanes, three hydrides and three carbonyls), ωB97M-V is off by a mean of 0.25 eV (2.1%), which passes the limit of 3% that was set beforehand, as do its trends. It had no case like this one, so this counts as unchecked.", "Vertical affinities and the other thresholds have no check of their own."], "check_of_the_search": "120 of these molecules, of up to 25 atoms, were drawn at random and calculated again from other starts, with twice the search. Of 63 main-group ones, 59 kept their ionisation energies and adiabatic affinity within 0.05 eV (about 0.5% of an ionisation energy), and in 1 a value changed by over 0.2 eV or only one search found the ion. Of 57 with a transition metal, 54 kept their ionisation energies and adiabatic affinity within 0.05 eV (about 0.5% of an ionisation energy), and in none a value changed by over 0.2 eV or only one search found the ion.", "check_in_a_second_code": "Psi4 1.11 repeated ωB97M-V's single points for 56 small molecules drawn at random, from its own first guess and with no search for the electronic state. Of 99 adiabatic ionisation energies and affinities, 88 agree within 0.02 eV (about 0.2% of an ionisation energy, or 1% of an affinity), and 9 differ by over 0.1 eV. In 8 of those Psi4's total energies are the higher, as they would be if it stopped in a higher state. The median difference is 0.3 meV. ", "doubts": ["Some of these results are doubtful; see the notes after them."], "ionisation": {"vertical_ionisation_energy": {"eV": {"ωB97M-V": 7.24, "PBE0-D3(BJ)": 6.97, "r²SCAN-D4": 7.04, "B2GP-PLYP-D3(BJ)": 7.11, "CCSD(T)": 7.3}, "agreement": "They agree on its sign, and span 0.33 eV (5% of ωB97M-V's).", "of_which_eV": {"spin–orbit": 0.06}}, "adiabatic_ionisation_energy": {"the_ion_is": "rearranged", "eV": {"ωB97M-V": 6.66, "PBE0-D3(BJ)": 6.39, "r²SCAN-D4": 6.37, "B2GP-PLYP-D3(BJ)": 6.58, "CCSD(T)": 6.76}, "agreement": "They agree on its sign, and span 0.39 eV (6% of ωB97M-V's).", "of_which_eV": {"zero-point": -0.01, "spin–orbit": 0.04}}, "the_ion's_relaxation_from_the_neutral's_structure_in_ωB97M-V_eV": -0.55, "the_orbital_that_is_emptied_in_ωB97M-V": {"percent_on": {"Hf 6s": 55, "Hf 5d": 36, "beyond the free atoms' filled and partly filled shells": 5}, "rms_radius_Å": 1.8, "without_that_electron_it_is_a": "doublet"}, "notes": ["HfEtCl⁺ has 1 new Hf–C contact at a bonding distance (2.44 Å).", "A spectrum is unlikely to show the adiabatic value, since that form is so unlike the neutral, and a barrier may lie between them.", "In the search's def2-SVP, the lowest form with the neutral's bonds is a doublet 0.1 eV higher, which may not be a minimum."]}, "attachment": {"vertical_electron_affinity": {"eV": {"ωB97M-V": 0.59, "PBE0-D3(BJ)": 0.77, "r²SCAN-D4": 0.73, "B2GP-PLYP-D3(BJ)": 0.64, "CCSD(T)": 0.62}, "agreement": "They agree on its sign, and span 0.18 eV (31% of ωB97M-V's).", "of_which_eV": {"spin–orbit": 0.04}}, "adiabatic_electron_affinity": {"eV": {"ωB97M-V": 0.72, "PBE0-D3(BJ)": 0.85, "r²SCAN-D4": 0.79, "B2GP-PLYP-D3(BJ)": 0.76, "CCSD(T)": 0.75}, "agreement": "They agree on its sign, and span 0.13 eV (18% of ωB97M-V's).", "of_which_eV": {"zero-point": 0.05, "spin–orbit": 0.04}}, "anion's_vertical_detachment_energy": {"eV": {"ωB97M-V": 0.84, "PBE0-D3(BJ)": 0.91, "r²SCAN-D4": 0.92, "B2GP-PLYP-D3(BJ)": 0.89, "CCSD(T)": 0.94}, "agreement": "They agree on its sign, and span 0.10 eV (12% of ωB97M-V's).", "of_which_eV": {"spin–orbit": 0.04}}, "the_ion's_relaxation_from_the_neutral's_structure_in_ωB97M-V_eV": -0.08, "the_extra_electron's_orbital_in_the_relaxed_anion_in_ωB97M-V": {"percent_on": {"Hf 5d": 91, "beyond the free atoms' filled and partly filled shells": 7}, "rms_radius_Å": 1.6, "without_that_electron_it_is_a": "singlet"}}, "breaking": {"a_threshold_is": "The least energy that an electron has to bring, for two parts at rest in their lowest forms. An ion can appear later than that, since no barrier or rate of breaking is calculated, and attachment happens only at the molecule's resonances, which aren't calculated either. A negative threshold means that the step gives out energy. To break a bond into neutrals or an ion pair, an electron usually has to excite the molecule first, which can take several eV more than the energy given. Only the breaks that are listed were calculated, and another, such as one within a ligand or the loss of H2 or HX, may need less.", "breaks": [{"parts": [{"species": "HfCl", "name": "hafnium monochloride", "spins": {"HfCl": "doublet", "HfCl⁺": "singlet", "HfCl⁻": "triplet"}, "in_ωB97M-V_eV": {"adiabatic ionisation energy": 6.98, "adiabatic electron affinity": 0.33}}, {"species": "C2H5", "name": "ethyl radical", "spins": {"C2H5": "doublet", "C2H5⁺": "singlet", "C2H5⁻": "singlet"}, "in_ωB97M-V_eV": {"adiabatic ionisation energy": 7.99, "adiabatic electron affinity": -0.24}}], "thresholds": [{"bond dissociation energy at 0 K": "HfEtCl → HfCl + C2H5", "eV": {"ωB97M-V": 2.9, "PBE0-D3(BJ)": 2.85, "r²SCAN-D4": 2.9, "B2GP-PLYP-D3(BJ)": 2.95, "CCSD(T)": 2.93}, "agreement": "They agree on its sign, and span 0.10 eV (3% of ωB97M-V's).", "of_which_eV": {"zero-point": -0.1, "spin–orbit": -0.12}}, {"dissociative ionisation": "e⁻ + HfEtCl → HfCl⁺ + C2H5 + 2 e⁻", "eV": {"ωB97M-V": 9.89, "PBE0-D3(BJ)": 9.77, "r²SCAN-D4": 9.72, "B2GP-PLYP-D3(BJ)": 9.92, "CCSD(T)": 10.0}, "agreement": "They agree on its sign, and span 0.28 eV (3% of ωB97M-V's).", "of_which_eV": {"zero-point": -0.1, "spin–orbit": -0.01}, "dissociation_energy_of_HfEtCl⁺_into_these_in_ωB97M-V_eV": 3.22}, {"dissociative ionisation": "e⁻ + HfEtCl → HfCl + C2H5⁺ + 2 e⁻", "eV": {"ωB97M-V": 10.9, "PBE0-D3(BJ)": 11.02, "r²SCAN-D4": 11.18, "B2GP-PLYP-D3(BJ)": 11.04, "CCSD(T)": 11.02}, "agreement": "They agree on its sign, and span 0.28 eV (3% of ωB97M-V's).", "of_which_eV": {"zero-point": -0.06, "spin–orbit": -0.12}, "dissociation_energy_of_HfEtCl⁺_into_these_in_ωB97M-V_eV": 4.23}, {"dissociative attachment": "e⁻ + HfEtCl → HfCl⁻ + C2H5", "eV": {"ωB97M-V": 2.58, "PBE0-D3(BJ)": 2.34, "r²SCAN-D4": 2.3, "B2GP-PLYP-D3(BJ)": 2.59, "CCSD(T)": 2.55}, "agreement": "They agree on its sign, and span 0.29 eV (11% of ωB97M-V's).", "of_which_eV": {"zero-point": -0.11, "spin–orbit": 0.02}, "dissociation_energy_of_HfEtCl⁻_into_these_in_ωB97M-V_eV": 3.3}, {"dissociative attachment": "e⁻ + HfEtCl → HfCl + C2H5⁻", "eV": {"ωB97M-V": 3.15, "PBE0-D3(BJ)": 3.24, "r²SCAN-D4": 3.33, "B2GP-PLYP-D3(BJ)": 3.29, "CCSD(T)": 3.15}, "agreement": "They agree on its sign, and span 0.18 eV (6% of ωB97M-V's).", "of_which_eV": {"zero-point": -0.14, "spin–orbit": -0.12}, "dissociation_energy_of_HfEtCl⁻_into_these_in_ωB97M-V_eV": 3.87}, {"ion pair": "e⁻ + HfEtCl → HfCl⁺ + C2H5⁻ + e⁻", "eV": {"ωB97M-V": 10.13, "PBE0-D3(BJ)": 10.16, "r²SCAN-D4": 10.16, "B2GP-PLYP-D3(BJ)": 10.26, "CCSD(T)": 10.23}, "agreement": "They agree on its sign, and span 0.13 eV (1% of ωB97M-V's).", "of_which_eV": {"zero-point": -0.14, "spin–orbit": -0.01}}]}, {"parts": [{"species": "HfEt", "name": "ethylhafnium", "spins": {"HfEt": "doublet", "HfEt⁺": "singlet", "HfEt⁻": "triplet"}, "in_ωB97M-V_eV": {"adiabatic ionisation energy, to HfEt⁺ (rearranged)": 6.26, "adiabatic electron affinity": -0.04}, "notes": ["HfEt⁺ has 1 new Hf–C contact at a bonding distance (2.59 Å) and 1 new Hf–H contact at a bonding distance (2.33 Å)."]}, {"species": "Cl", "name": "chlorine atom", "spins": {"Cl": "doublet", "Cl⁺": "triplet", "Cl⁻": "singlet"}, "in_ωB97M-V_eV": {"adiabatic ionisation energy": 12.99, "adiabatic electron affinity": 3.59}}], "thresholds": [{"bond dissociation energy at 0 K": "HfEtCl → HfEt + Cl", "eV": {"ωB97M-V": 5.27, "PBE0-D3(BJ)": 5.2, "r²SCAN-D4": 5.4, "B2GP-PLYP-D3(BJ)": 5.3, "CCSD(T)": 5.3}, "agreement": "They agree on its sign, and span 0.20 eV (4% of ωB97M-V's).", "of_which_eV": {"zero-point": -0.06, "spin–orbit": -0.17}}, {"dissociative ionisation": "e⁻ + HfEtCl → HfEt⁺ (rearranged) + Cl + 2 e⁻", "eV": {"ωB97M-V": 11.53, "PBE0-D3(BJ)": 11.39, "r²SCAN-D4": 11.52, "B2GP-PLYP-D3(BJ)": 11.56, "CCSD(T)": 11.68}, "agreement": "They agree on its sign, and span 0.29 eV (3% of ωB97M-V's).", "of_which_eV": {"zero-point": -0.05, "spin–orbit": -0.01}, "dissociation_energy_of_HfEtCl⁺_into_these_in_ωB97M-V_eV": 4.87}, {"dissociative ionisation": "e⁻ + HfEtCl → HfEt + Cl⁺ + 2 e⁻", "eV": {"ωB97M-V": 18.26, "PBE0-D3(BJ)": 18.17, "r²SCAN-D4": 18.42, "B2GP-PLYP-D3(BJ)": 18.19, "CCSD(T)": 18.2}, "agreement": "They agree on its sign, and span 0.25 eV (1% of ωB97M-V's).", "of_which_eV": {"zero-point": -0.06, "spin–orbit": -0.14}, "dissociation_energy_of_HfEtCl⁺_into_these_in_ωB97M-V_eV": 11.59}, {"dissociative attachment": "e⁻ + HfEtCl → HfEt⁻ + Cl", "eV": {"ωB97M-V": 5.31, "PBE0-D3(BJ)": 5.01, "r²SCAN-D4": 5.09, "B2GP-PLYP-D3(BJ)": 5.3, "CCSD(T)": 5.19}, "agreement": "They agree on its sign, and span 0.30 eV (6% of ωB97M-V's).", "of_which_eV": {"zero-point": -0.08, "spin–orbit": -0.1}, "dissociation_energy_of_HfEtCl⁻_into_these_in_ωB97M-V_eV": 6.03}, {"dissociative attachment": "e⁻ + HfEtCl → HfEt + Cl⁻", "eV": {"ωB97M-V": 1.68, "PBE0-D3(BJ)": 1.68, "r²SCAN-D4": 1.83, "B2GP-PLYP-D3(BJ)": 1.79, "CCSD(T)": 1.78}, "agreement": "They agree on its sign, and span 0.15 eV (9% of ωB97M-V's).", "of_which_eV": {"zero-point": -0.06, "spin–orbit": -0.13}, "dissociation_energy_of_HfEtCl⁻_into_these_in_ωB97M-V_eV": 2.41}, {"ion pair": "e⁻ + HfEtCl → HfEt⁺ (rearranged) + Cl⁻ + e⁻", "eV": {"ωB97M-V": 7.95, "PBE0-D3(BJ)": 7.87, "r²SCAN-D4": 7.94, "B2GP-PLYP-D3(BJ)": 8.06, "CCSD(T)": 8.16}, "agreement": "They agree on its sign, and span 0.29 eV (4% of ωB97M-V's).", "of_which_eV": {"zero-point": -0.05, "spin–orbit": 0.03}}]}], "notes": ["In ωB97M-V the lowest dissociative ionisation here is e⁻ + HfEtCl → HfCl⁺ + C2H5 + 2 e⁻, at 9.89 eV. It's the lowest in the other methods too.", "In ωB97M-V the lowest dissociative attachment here is e⁻ + HfEtCl → HfEt + Cl⁻, at 1.68 eV. It's the lowest in the other methods too."]}, "structures": [{"species": "HfEtCl", "spin": "singlet", "spins_relaxed": ["singlet", "triplet"], "electronic_energies_of_other_low_spins_over_this_one_eV": {"triplet": {"ωB97M-V": 0.66, "PBE0-D3(BJ)": 0.31, "r²SCAN-D4": 0.29, "B2GP-PLYP-D3(BJ)": 0.54}}, "starts_relaxed": {"by the learned potential": 50, "by DFT": 6}, "in_ωB97X-D3(BJ)": {"parts": [{"part": "Hf", "count": 1, "Hirshfeld_charge_e": 0.4}, {"part": "Et", "count": 1, "distances_Å": {"Hf–C": 2.11}, "Hirshfeld_charge_e": -0.17}, {"part": "Cl", "count": 1, "distances_Å": {"Hf–Cl": 2.332}, "Hirshfeld_charge_e": -0.23}], "angles_degrees": {"C–Hf–Cl": [138]}, "zero_point_energy_eV": 1.748, "atoms_Å": "Hf 0.000 0.000 0.000; C 2.422 -1.934 1.556; C 1.796 -0.808 0.757; H 1.999 -1.966 2.563; H 3.508 -1.838 1.653; H 2.213 -2.896 1.084; H 2.244 -0.740 -0.273; H 2.029 0.195 1.212; Cl -2.278 -0.502 0.000"}}, {"species": "HfEtCl⁺", "spin": "doublet", "⟨S²⟩_in_ωB97M-V": 0.75, "starts_relaxed": {"by the learned potential": 20, "by DFT": 3}, "in_ωB97X-D3(BJ)": {"parts": [{"part": "Hf", "count": 1, "Hirshfeld_charge_e": 0.93, "Hirshfeld_spin": 0.92}, {"part": "Et", "count": 1, "distances_Å": {"Hf–C": 2.104}, "Hirshfeld_charge_e": 0.15, "Hirshfeld_spin": 0.07}, {"part": "Cl", "count": 1, "distances_Å": {"Hf–Cl": 2.262}, "Hirshfeld_charge_e": -0.07, "Hirshfeld_spin": 0.01}], "angles_degrees": {"C–Hf–Cl": [111]}, "zero_point_energy_eV": 1.742, "atoms_Å": "Hf 0.000 0.000 0.000; C -0.111 -0.290 -2.416; C -0.333 -1.483 -1.454; H 0.892 0.179 -2.288; H -0.882 0.502 -2.299; H -0.146 -0.559 -3.471; H 0.422 -2.261 -1.571; H -1.334 -1.908 -1.538; Cl -0.064 -0.894 2.077"}}, {"species": "HfEtCl⁻", "spin": "doublet", "⟨S²⟩_in_ωB97M-V": 0.76, "spins_relaxed": ["doublet", "quartet"], "starts_relaxed": {"by the learned potential": 40, "by DFT": 6}, "in_ωB97X-D3(BJ)": {"parts": [{"part": "Hf", "count": 1, "Hirshfeld_charge_e": -0.2, "Hirshfeld_spin": 0.97}, {"part": "Et", "count": 1, "distances_Å": {"Hf–C": 2.195}, "Hirshfeld_charge_e": -0.42, "Hirshfeld_spin": 0.03}, {"part": "Cl", "count": 1, "distances_Å": {"Hf–Cl": 2.432}, "Hirshfeld_charge_e": -0.39, "Hirshfeld_spin": 0.01}], "angles_degrees": {"C–Hf–Cl": [149]}, "zero_point_energy_eV": 1.694, "atoms_Å": "Hf 0.000 0.000 0.000; C 2.390 2.560 0.157; C 1.475 1.544 -0.509; H 3.083 2.065 0.844; H 2.997 3.150 -0.546; H 1.809 3.269 0.755; H 2.055 0.830 -1.144; H 0.780 2.034 -1.233; Cl -1.236 -1.212 1.709"}}], "notes_on_the_results": {"doubts": ["In the reference determinant of B2GP-PLYP-D3(BJ), HfCl is a mixture of spins (⟨S²⟩ is 0.90, against 0.75 for a pure doublet), which makes B2GP-PLYP-D3(BJ) less sure.", "In ωB97M-V, HfCl⁺ is a mixture of spins (⟨S²⟩ is 0.39, against 0.00 for a pure singlet), and no energy is corrected for that.", "In ωB97M-V, HfEt⁺ is a mixture of spins (⟨S²⟩ is 0.35, against 0.00 for a pure singlet), and no energy is corrected for that.", "In the reference determinant of CCSD(T), HfEtCl at the anion's structure is a mixture of spins (⟨S²⟩ is 0.49, against 0.00 for a pure singlet), which makes CCSD(T) less sure."]}, "run_times": ["search over shapes, conformers and spins, with the learned potential OrbMol-v2 (9 atoms): 29 s on 4 vCPUs (AMD EPYC).", "ωB97X-D3(BJ) relaxations of a neutral species, with its vibrations, and its single points in four functionals and with spin–orbit coupling, and its ions at that structure, its Hartree–Fock orbitals and its dipole in small fields, in PySCF, 6 runs (1 to 9 atoms): 20 to 1,616 s each on 4 vCPUs (AMD EPYC).", "CCSD(T) in a quadruple-zeta basis, in PySCF, 9 runs (8 to 9 atoms): 169 to 1,124 s each on 8 vCPUs (AMD EPYC, Intel Xeon).", "search over the ions' shapes, conformers and spins, with the learned potential OrbMol-v2, 3 runs (7 to 9 atoms): 26 to 48 s each on 4 vCPUs (AMD EPYC).", "ωB97X-D3(BJ) relaxations of a cation, with its vibrations, and its single points in four functionals and with spin–orbit coupling, in PySCF, 5 runs (1 to 9 atoms): 14 to 875 s each on 4 vCPUs (AMD EPYC).", "ωB97X-D3(BJ) relaxations of an anion, with its vibrations, and its single points in four functionals and with spin–orbit coupling, in PySCF, 5 runs (1 to 9 atoms): 13 to 1,730 s each on 4 vCPUs (AMD EPYC, Intel Xeon).", "CCSD(T) in a quadruple-zeta basis, in PySCF, 9 runs (1 to 7 atoms): 6 to 240 s each on 4 vCPUs (AMD EPYC, Intel Xeon).", "a repeat of a neutral's Hartree–Fock orbitals, in PySCF (9 atoms): 11 s on 16 vCPUs (AMD EPYC).", "a repeat of two charges' ωB97M-V single points, for the orbital between them, in PySCF (9 atoms): 116 s on 4 vCPUs (Intel Xeon)."]}